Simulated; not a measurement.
{"formula": "Cs2MnSnTe4", "space_group": "Fddd", "property": "surface energy and band edges", "of": {"face": "(0 1 1)", "termination": "Cs, with Te at 0.31 Å beneath it as cut"}, "method": {"name": "r²SCAN+rVV10 on a slab, with HSE06 for the band edges that are marked so", "program": "dft", "known_error": "Magnets with a gap are untested, and on ten faces of other crystals ionisation energies were on average 0.8 eV too low in r²SCAN and 0.4 eV off in HSE06, and up to 1.7 and 1.1 too low."}, "notes": ["The slab was started in the crystal's magnetic order, and no other was tried at the face.", "The moments are sizes, for each element's outermost atoms, however deep those lie. Each is within a sphere whose radius is about 0.4 of its atom's shortest bond, so a change in that bond at the face changes the value by that alone.", "The cut breaks 11.8 Cs–Te (3.98 to 4.06 Å) bonds per nm², for the two new faces together.", "The slab's atoms weren't shaken in DFT, so any distortion that orders the orbitals at the face may have been missed. In our tests with a U on six faces whose ions have a choice of orbitals, shaking lowered two surface energies, by 12 and 23%.", "The slab is bare and stoichiometric. A learned potential (PET-OMat) chose its cut and starting positions, from which r²SCAN+rVV10 relaxed it, with its middle held. A reconstruction may have been missed.", "The values leave out spin–orbit coupling.", "The remaining notes are on the crystal's structure and ground state.", "Without a U, the gap in r²SCAN+rVV10 of a compound with moments on an open d shell can be several times too narrow.", "r²SCAN+rVV10 can choose the wrong magnetic order, or give one to a crystal that really has none."], "values": {"surface_energy_J_per_m2": 0.19, "ionisation_energy_eV": 4.05, "electron_affinity_eV": 2.89, "ionisation_energy_hse06_eV": 4.38, "electron_affinity_hse06_eV": 2.71, "gap_at_face_eV": 1.16, "tensile_surface_stress_averaged_over_directions_N_per_m": 0.1, "outer_atoms_move_out_from_slab_middle_A": {"Cs": -0.23}, "moment_within_spheres_of_topmost_atoms_μB": {"Mn": 4.37}, "their_moment_within_spheres_in_the_crystal_μB": {"Mn": 4.37}}, "structure": {"origin_choice": 2, "cell": {"a": 6.768, "b": 14.936, "c": 25.973}, "sites": [["Cs", "16g", 0.125, 0.125, 0.4403], ["Mn", "8a", 0.125, 0.125, 0.125], ["Sn", "8b", 0.125, 0.125, 0.625], ["Te", "32h", 0.1241, 0.2751, 0.9363]], "relaxed_in": "r²SCAN+rVV10", "starting_structure": "a measured one from the Crystallography Open Database", "slab": {"atoms": 96, "thickness_A": 19.4, "surface_cell": {"a": 13.54, "b": 14.98, "gamma": 90.0}}}, "ground_state": {"method": "r²SCAN+rVV10", "program": "dft", "energy_above_hull_meV_per_atom": 4, "magnetic_order": "antiferromagnetic"}, "run_times": {"this_property": ["The learned potential PET-OMat, first guess at the structure, which DFT may not use (32 atoms): 7 s on 4 vCPUs (Intel Xeon).", "The learned potential PET-OMat, screening and relaxations of candidate slabs, 4 runs: from 44 s (at most 96 atoms, 1 face) to 5.9 min (at most 96 atoms, 11 faces) on 16 vCPUs, summing to 12 min.", "r²SCAN+rVV10 relaxation in a fixed cell, 8 runs (4 k-points, spin-polarised, cell with vacuum): from 35 s (32 atoms, 5 steps) to 6.7 min (96 atoms, 5 steps) on 16 vCPUs, summing to 26 min.", "r²SCAN+rVV10 single point, 16 runs (spin-polarised): from 15 s (32 atoms, 2 k-points, cell with vacuum) to 5.2 min (96 atoms, 9 k-points, cell with vacuum) on 16 vCPUs, summing to 26 min.", "r²SCAN+rVV10 single point with band energies, 5 runs (spin-polarised): from 13 s (32 atoms, 6 k-points, bands at 1 k-point) to 11 min (96 atoms, 4 k-points, bands at 14 k-points, cell with vacuum) on 16 vCPUs (AMD EPYC), summing to 33 min.", "HSE06 single point with band energies (32 atoms, 4 k-points, bands at 2 k-points, spin-polarised): 70 s on 32 vCPUs (Intel Xeon).", "HSE06 single point, 3 runs (spin-polarised, cell with vacuum): from 1.7 min (32 atoms, 2 k-points) to 23 min (64 atoms, 4 k-points) on 16 vCPUs (AMD EPYC), summing to 29 min.", "HSE06 single point (64 atoms, 4 k-points, spin-polarised, cell with vacuum): 16 min on 32 vCPUs (Intel Xeon).", "Together these used 43 vCPU-hours.", "These runs were for 4 cuts of its faces together."]}}